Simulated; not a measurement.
{"formula": "ZnAl14Si", "space_group": "Amm2", "property": "orbital make-up of the electronic states", "method": {"name": "r²SCAN, with Löwdin's projections of the states", "program": "our DFT code", "known_error": "In our tests on 61 crystals, our DFT code and VASP agreed within 0.05 eV on a centre and 1 point on a share nine times in ten, but another choice of orbitals often changes a share by 10 to 60% of itself, and typically moves a centre by 0.1 eV, or by 0.3 for an early metal's d and 0.7 for a metal's p."}, "notes": ["Our DFT code projects the states on free atoms' orbitals, made orthogonal by Löwdin's method, and our own script averages over energy, so counts and shares are approximate.", "A shell's centre is the mean energy of the middle 80% of its filled states, over all its element's atoms, and its marks are the means around their 10% and 90% points. Its count includes its share of the bonds, so a formally empty shell has one too.", "In our tests against measurement (in arXiv:1505.05245 and arXiv:2007.11150), r²SCAN put the d states of Zn and Cd 1.6 to 3.2 eV too high.", "Energies are from the Fermi level, and states are counted down to −17 eV. A shell may have gaps between its marks, so its centre is a mean and needn't be a level. Weight in a distant band can pull a mark far out, and the centre too.", "Densities of states are of both spins, and are converged to about 5%, except beside narrow peaks and in dips. Those at the Fermi level are averaged over about 0.1 eV, so beside a steep edge they take in its tail.", "The rest of the states lies in shells that aren't named, such as most elements' outer s, or in no orbital, as between the atoms. Most metals' empty p shells aren't projected on, so their neighbours' counts and shares take in part of that weight."], "values": {"filled_shells": {"Zn 3d": {"electrons_per_atom": 9.9, "centre_eV": -7.97, "lower_mark_eV": -8.2, "upper_mark_eV": -7.4}, "Al 3p": {"electrons_per_atom": 2.1, "centre_eV": -4.66, "lower_mark_eV": -9.4, "upper_mark_eV": -0.9}, "Si 3p": {"electrons_per_atom": 2.8, "centre_eV": -4.27, "lower_mark_eV": -8.5, "upper_mark_eV": -0.9}}, "states_at_the_fermi_level_per_eV_per_atom": 0.37, "mean_states_per_eV_per_atom_in_ranges_from_the_fermi_level": {"−1.5 to 0 eV": 0.34, "−0.3 to 0 eV": 0.37, "0 to 0.3 eV": 0.37, "0 to 1.5 eV": 0.38}, "shares_at_the_fermi_level_percent": {"Al 3p": 57, "Si 3p": 4, "the rest": 38}, "states_at_the_fermi_level_per_eV_per_atom_of_its_element": {"Zn 3d": 0.018, "Al 3p": 0.24, "Si 3p": 0.24}}, "structure": {"cell": {"a": 9.201, "b": 5.632, "c": 9.725}, "sites": [["Zn", "2a", 0, 0, 0], ["Al", "2b", 0.5, 0, 0.1693], ["Al", "2b", 0.5, 0, 0.6688], ["Al", "4c", 0.2477, 0, 0.336], ["Al", "4c", 0.2492, 0, 0.8354], ["Al", "4d", 0, 0.2504, 0.7529], ["Al", "4e", 0.5, 0.2499, 0.9195], ["Al", "8f", 0.2469, 0.25, 0.0849], ["Si", "2a", 0, 0, 0.5065]], "relaxed_in": "r²SCAN", "starting_structure": "a calculated one from the Alexandria database"}, "ground_state": {"method": "r²SCAN", "program": "our DFT code", "energy_above_hull_meV_per_atom": 62, "magnetic_order": "none"}, "notes_on_the_results": {"notes": ["Within 1.5 eV of the Fermi level the density of states, per eV and atom and averaged over about 0.1 eV, is highest (0.44) at +0.95 eV. Within 1.5 eV of the Fermi level it is lowest (0.31) at −1.20 eV."]}, "run_times": {"this_property": ["Our DFT code, r²SCAN single point with density of states (16 atoms, 196 k-points, 1,372-point k-mesh for the density of states): 33 s on 16 vCPUs (AMD EPYC)."]}}